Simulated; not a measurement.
{"formula": "Pd2Sc2O7", "space_group": "Fd-3m", "property": "Seebeck coefficient against doping and temperature", "of": {"carriers": "electrons"}, "method": {"name": "Boltzmann equation at a constant relaxation time, on r²SCAN's bands with spin–orbit coupling", "program": "The DFT code and BoltzTraP2 26.3.1", "known_error": "In our only tests with gaps over 1 eV in r²SCAN, on three oxides and TiCoSb, whose gaps reach 2.2 eV, it fell short of all 14 measured coefficients, typically by a third."}, "notes": ["BoltzTraP2 interpolated the bands from 49 k-points that symmetry leaves distinct, and misses further points near the edges by about 1 meV.", "Each mass is that of one parabolic band with as many electrons and the same conductivity or Seebeck coefficient.", "While one sign of carrier conducts, the coefficient depends on how the relaxation time changes with energy, and not on its length. The second set of values has scattering in proportion to the density of states, which in doped crystals missed measurements by more, nearly always falling short, and sometimes had the wrong sign.", "The highest power factor is sought among the dopings of 10¹⁷ to 10²¹ per cm³ that give the coefficient the carriers' own sign, and leave the Fermi level within 0.5 eV of the gap.", "Doping only moves the Fermi level in the static crystal's bands, which is crude at 10²¹ per cm³. Phonon drag and polarons are left out, and whether the crystal can be so doped or so heated isn't calculated.", "The remaining notes are on the crystal's structure and ground state.", "In our tests on compounds of Rh, Ir, Pd, Pt or Au with oxygen or a halogen, the gap in r²SCAN was typically 30 to 50% narrower than HSE06's, which may itself be too wide."], "caution": "Some of these results are doubtful; see the notes after them.", "values": {"net_doping_per_cm3": [1e+18, 1e+19, 1e+20, 1e+21], "seebeck_coefficient_microvolt_per_K": {"300 K": [-560, -363, -175, -50], "600 K": [-648, -450, -256, -92], "900 K": [-700, -502, -305, -127]}, "seebeck_coefficient_with_scattering_by_density_of_states_microvolt_per_K": {"300 K": [-512, -316, -135, -24], "600 K": [-597, -399, -206, -48], "900 K": [-645, -447, -251, -73]}, "conductivity_over_relaxation_time_1e18_per_ohm_m_s": {"300 K": [0.028, 0.28, 2.8, 23], "600 K": [0.026, 0.26, 2.5, 22], "900 K": [0.023, 0.23, 2.3, 20]}, "undoped_seebeck_coefficient_microvolt_per_K": {"900 K": -645}, "undoped_seebeck_coefficient_with_scattering_by_density_of_states_microvolt_per_K": {"900 K": -948}, "undoped_conductivity_over_relaxation_time_1e18_per_ohm_m_s": {"900 K": 0.00046}, "undoped_carriers_of_each_sign_per_cm3": {"900 K": 1.6e+16}, "fermi_level_above_the_conduction_band_bottom_eV": {"300 K": [-0.1, -0.04, 0.03, 0.2], "600 K": [-0.26, -0.15, -0.02, 0.18], "900 K": [-0.45, -0.27, -0.08, 0.15]}, "conductivity_mass_in_electron_masses": {"300 K": [1.0, 1.0, 1.0, 1.2], "600 K": [1.1, 1.1, 1.1, 1.3], "900 K": [1.2, 1.2, 1.2, 1.4]}, "seebeck_mass_in_electron_masses": {"300 K": [1.7, 1.7, 1.7, 1.7], "600 K": [1.7, 1.7, 1.7, 1.6], "900 K": [1.6, 1.6, 1.6, 1.6]}, "highest_power_factor_over_relaxation_time_1e10_W_per_m_K2_s": {"300 K": 8.7, "600 K": 22, "900 K": 33}, "doping_at_that_power_factor_per_cm3": {"300 K": 1e+20, "600 K": 4e+20, "900 K": 6e+20}, "seebeck_coefficient_at_that_power_factor_microvolt_per_K": {"300 K": -147, "600 K": -148, "900 K": -162}, "gap_of_these_bands_eV": 1.72}, "structure": {"origin_choice": 2, "cell": {"a": 9.809}, "sites": [["Pd", "16c", 0, 0, 0], ["Sc", "16d", 0.5, 0.5, 0.5], ["O", "8b", 0.375, 0.375, 0.375], ["O", "48f", 0.3468, 0.125, 0.125]], "relaxed_in": "r²SCAN", "starting_structure": "a calculated one from the Alexandria database"}, "ground_state": {"method": "r²SCAN", "program": "dft", "energy_above_hull_meV_per_atom": 0, "magnetic_order": "none"}, "notes_on_the_results": {"notes": ["The bands have a gap of 1.72 eV, against a gap of 1.73 eV without spin–orbit coupling.", "Within 0.3 eV of their bottom, the conduction bands have minima at Γ (one valley, shared by 2 bands).", "The undoped values hang on the gap, and the coefficient above all on the assumption that electrons and holes have the same relaxation time. At 900 K they hold only for a perfect crystal, since a real one's defects can outnumber so few carriers. At 900 K the coefficient can be tens of μV/K off, since the sums count no state over 18 kT from the Fermi level. At 300 and 600 K the gap is too wide for the sums to give them."]}, "run_times": {"this_property": ["r²SCAN+SOC single point with band energies, 3 runs (22 atoms, 4×4×4 k-mesh): from 7 s (bands at 7 k-points) to 51 s (bands at 66 k-points) on 16 vCPUs, summing to 83 s.", "BoltzTraP2, band interpolation and Boltzmann transport (22 atoms, 21 bands, 49 irreducible k-points): 7 s on 4 vCPUs (Intel Xeon).", "BoltzTraP2, band interpolation and search for valleys (22 atoms, 21 bands, 49 irreducible k-points): 2 s on 4 vCPUs (Intel Xeon).", "Together these used 23 vCPU-minutes."]}}